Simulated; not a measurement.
{"series": "Ions by the loss of Cl from GaCl(NH2)ₙ, in the gas", "what_changes": "the number of NH2 ligands, n", "about": "These values are gathered from the members' own records, and the series may have further members that aren't given here. A pair of members is compared in the methods that have both. The methods disagree on it if two put it in opposite orders, each by more than any stated margin, and it's otherwise too close to tell if one is within that margin. Signs are counted likewise. A percentage is null where the mean size is within the margin. Agreement between methods doesn't show that they're right.", "quantities": [{"quantity": "the threshold at 0 K of dissociative attachment, with the electron on what is lost, in eV", "methods_and_checks": ["A threshold is the least energy that an electron has to bring for the parts at rest, with no barrier or resonance calculated, and a negative one means that the step gives out energy. Single points in PySCF, in a triple-zeta basis with diffuse functions (quadruple zeta for CCSD(T)), on ωB97X-D3(BJ) structures, with a shared spin–orbit shift and, unless the value is vertical, zero-point energy. A member may never have been made. Each ion has the lowest form that any start reached. Other isomers weren't searched for, and may lie lower. Thresholds of attachment aren't checked against measurements."], "members": [{"member": "e⁻ + GaCl → Ga + Cl⁻", "ωB97M-V": 1.17, "PBE0-D3(BJ)": 1.21, "r²SCAN-D4": 1.23, "B2GP-PLYP-D3(BJ)": 1.23, "CCSD(T)": 1.19}, {"member": "e⁻ + GaCl(NH2) → Ga(NH2) + Cl⁻", "ωB97M-V": -1.2, "PBE0-D3(BJ)": -1.0, "r²SCAN-D4": -0.93, "B2GP-PLYP-D3(BJ)": -1.08, "CCSD(T)": -1.15}, {"member": "e⁻ + GaCl(NH2)2 → Ga(NH2)2 + Cl⁻", "ωB97M-V": 0.99, "PBE0-D3(BJ)": 0.99, "r²SCAN-D4": 0.93, "B2GP-PLYP-D3(BJ)": 1.04, "CCSD(T)": 1.07}], "agreement": {"margin": 0.05, "all methods": {"on_each_member's_sign": {"agree": 3, "disagree": 0}, "on_each_pair's_order": {"agree": 3, "disagree": 0}}, "PBE0-D3(BJ) against ωB97M-V": {"on_each_member's_sign": {"agree": 3, "disagree": 0}, "on_each_pair's_order": {"agree": 3, "disagree": 0}, "mean_difference": 0.08, "mean_absolute_difference_as_percent_of_the_mean_size": 7.1, "mean_absolute_difference_in_changes_between_members_as_percent_of_their_mean_size": 8.4}, "r²SCAN-D4 against ωB97M-V": {"on_each_member's_sign": {"agree": 3, "disagree": 0}, "on_each_pair's_order": {"agree": 3, "disagree": 0}, "mean_difference": 0.09, "mean_absolute_difference_as_percent_of_the_mean_size": 11.6, "mean_absolute_difference_in_changes_between_members_as_percent_of_their_mean_size": 13.9}, "B2GP-PLYP-D3(BJ) against ωB97M-V": {"on_each_member's_sign": {"agree": 3, "disagree": 0}, "on_each_pair's_order": {"agree": 3, "disagree": 0}, "mean_difference": 0.0767, "mean_absolute_difference_as_percent_of_the_mean_size": 6.8, "mean_absolute_difference_in_changes_between_members_as_percent_of_their_mean_size": 3.0}, "CCSD(T) against ωB97M-V": {"on_each_member's_sign": {"agree": 3, "disagree": 0}, "on_each_pair's_order": {"agree": 3, "disagree": 0}, "mean_difference": 0.05, "mean_absolute_difference_as_percent_of_the_mean_size": 4.5, "mean_absolute_difference_in_changes_between_members_as_percent_of_their_mean_size": 2.5}}}, {"quantity": "the threshold at 0 K of dissociative ionisation, in eV", "methods_and_checks": ["A threshold is the least energy that an electron has to bring for the parts at rest, with no barrier or resonance calculated, and a negative one means that the step gives out energy. Single points in PySCF, in a triple-zeta basis with diffuse functions (quadruple zeta for CCSD(T)), on ωB97X-D3(BJ) structures, with a shared spin–orbit shift and, unless the value is vertical, zero-point energy. A member may never have been made. Each ion has the lowest form that any start reached. Other isomers weren't searched for, and may lie lower. The check that follows covers only the members that are marked as within it. On 16 measured thresholds of dissociative ionisation (of halomethanes, three hydrides and three carbonyls), ωB97M-V is off by a mean of 0.25 eV (2.1%), which passes the limit of 3% that was set beforehand, as do its trends."], "members": [{"member": "e⁻ + GaCl → Ga⁺ + Cl + 2 e⁻", "ωB97M-V": 10.67, "PBE0-D3(BJ)": 10.77, "r²SCAN-D4": 10.96, "B2GP-PLYP-D3(BJ)": 10.69, "CCSD(T)": 10.69}, {"member": "e⁻ + GaCl(NH2) → Ga(NH2)⁺ + Cl + 2 e⁻", "ωB97M-V": 10.88, "PBE0-D3(BJ)": 10.96, "r²SCAN-D4": 11.17, "B2GP-PLYP-D3(BJ)": 10.94, "CCSD(T)": 10.97}, {"member": "e⁻ + GaCl(NH2)2 → Ga(NH2)2⁺ + Cl + 2 e⁻", "ωB97M-V": 11.16, "PBE0-D3(BJ)": 11.13, "r²SCAN-D4": 11.24, "B2GP-PLYP-D3(BJ)": 11.14, "CCSD(T)": 11.24}], "agreement": {"margin": 0.05, "all methods": {"on_each_member's_sign": {"agree": 3, "disagree": 0}, "on_each_pair's_order": {"agree": 3, "disagree": 0}}, "PBE0-D3(BJ) against ωB97M-V": {"on_each_member's_sign": {"agree": 3, "disagree": 0}, "on_each_pair's_order": {"agree": 3, "disagree": 0}, "mean_difference": 0.05, "mean_absolute_difference_as_percent_of_the_mean_size": 0.6, "mean_absolute_difference_in_changes_between_members_as_percent_of_their_mean_size": 26.5}, "r²SCAN-D4 against ωB97M-V": {"on_each_member's_sign": {"agree": 3, "disagree": 0}, "on_each_pair's_order": {"agree": 3, "disagree": 0}, "mean_difference": 0.22, "mean_absolute_difference_as_percent_of_the_mean_size": 2.0, "mean_absolute_difference_in_changes_between_members_as_percent_of_their_mean_size": 42.9}, "B2GP-PLYP-D3(BJ) against ωB97M-V": {"on_each_member's_sign": {"agree": 3, "disagree": 0}, "on_each_pair's_order": {"agree": 3, "disagree": 0}, "mean_difference": 0.02, "mean_absolute_difference_as_percent_of_the_mean_size": 0.3, "mean_absolute_difference_in_changes_between_members_as_percent_of_their_mean_size": 16.3}, "CCSD(T) against ωB97M-V": {"on_each_member's_sign": {"agree": 3, "disagree": 0}, "on_each_pair's_order": {"agree": 3, "disagree": 0}, "mean_difference": 0.0633, "mean_absolute_difference_as_percent_of_the_mean_size": 0.6, "mean_absolute_difference_in_changes_between_members_as_percent_of_their_mean_size": 14.3}}}, {"quantity": "the threshold at 0 K of dissociative attachment, with the electron on what remains, in eV", "methods_and_checks": ["A threshold is the least energy that an electron has to bring for the parts at rest, with no barrier or resonance calculated, and a negative one means that the step gives out energy. Single points in PySCF, in a triple-zeta basis with diffuse functions (quadruple zeta for CCSD(T)), on ωB97X-D3(BJ) structures, with a shared spin–orbit shift and, unless the value is vertical, zero-point energy. A member may never have been made. Each ion has the lowest form that any start reached. Other isomers weren't searched for, and may lie lower. Thresholds of attachment aren't checked against measurements."], "members": [{"member": "e⁻ + GaCl → Ga⁻ + Cl", "note": "One determinant may give only part of the spin–orbit lowering of the free Ga⁻, so thresholds that produce it may be too high.", "ωB97M-V": 4.58, "PBE0-D3(BJ)": 4.4, "r²SCAN-D4": 4.38, "B2GP-PLYP-D3(BJ)": 4.57, "CCSD(T)": 4.46}, {"member": "e⁻ + GaCl(NH2)2 → Ga(NH2)2⁻ + Cl", "ωB97M-V": 3.11, "PBE0-D3(BJ)": 3.16, "r²SCAN-D4": 3.15, "B2GP-PLYP-D3(BJ)": 3.14, "CCSD(T)": 3.1}], "agreement": {"margin": 0.05, "all methods": {"on_each_member's_sign": {"agree": 2, "disagree": 0}, "on_each_pair's_order": {"agree": 1, "disagree": 0}}, "PBE0-D3(BJ) against ωB97M-V": {"on_each_member's_sign": {"agree": 2, "disagree": 0}, "on_each_pair's_order": {"agree": 1, "disagree": 0}, "mean_difference": -0.065, "mean_absolute_difference_as_percent_of_the_mean_size": 3.0, "mean_absolute_difference_in_changes_between_members_as_percent_of_their_mean_size": 15.6}, "r²SCAN-D4 against ωB97M-V": {"on_each_member's_sign": {"agree": 2, "disagree": 0}, "on_each_pair's_order": {"agree": 1, "disagree": 0}, "mean_difference": -0.08, "mean_absolute_difference_as_percent_of_the_mean_size": 3.1, "mean_absolute_difference_in_changes_between_members_as_percent_of_their_mean_size": 16.3}, "B2GP-PLYP-D3(BJ) against ωB97M-V": {"on_each_member's_sign": {"agree": 2, "disagree": 0}, "on_each_pair's_order": {"agree": 1, "disagree": 0}, "mean_difference": 0.01, "mean_absolute_difference_as_percent_of_the_mean_size": 0.5, "mean_absolute_difference_in_changes_between_members_as_percent_of_their_mean_size": 2.7}, "CCSD(T) against ωB97M-V": {"on_each_member's_sign": {"agree": 2, "disagree": 0}, "on_each_pair's_order": {"agree": 1, "disagree": 0}, "mean_difference": -0.065, "mean_absolute_difference_as_percent_of_the_mean_size": 1.7, "mean_absolute_difference_in_changes_between_members_as_percent_of_their_mean_size": 7.5}}}]}